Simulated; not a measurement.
{"material": "amorphous Hf₅₀Ta₅₀ oxide", "family": "amorphous high-κ oxides", "design": {"base": "Hf", "second": "Ta", "second_percent": 50, "third": null, "third_percent": 0, "fourth": null, "fourth_percent": 0, "nitrogen": 0}, "nominal_atomic_percent": {"Hf": 15.38, "O": 69.23, "Ta": 15.38}, "method": "One cell of this glass, which learned potentials quenched from the melt and DFT then relaxed. One cell's values scatter about the glass's. Springs kept the hot anions from pairing. So fast a quench leaves more disorder than a real glass has, and the composition may really crystallise or unmix. VASP then calculated the cells in r²SCAN+rVV10 at one k-point, without spin. A cell counts as relaxed if no force is over 0.15 eV/Å. A learned potential proposes how the ions follow a strain or a field, and directions in which it slides are pinned. That can leave one cell's modulus a fifth too high. The moduli are Voigt's averages, an upper bound. Neighbours are counted within 1.32 times the cation's usual distance to its three nearest anions, and their means are over the cations. The mean bond length averages each kind of bond's median. The formation energy is from the elements' crystals and molecules, whose runs had their own cutoff and k-meshes, with no correction. The electrons' responses are plain r²SCAN's. The spectrum is of independent electrons on a finer mesh, with the empty bands raised by HSE06's shift. Tauc's line is fitted where α is 30,000 to 200,000 per cm, and no gap is given where it ends well below the cells' lowest transitions. The index is at 633 nm, from ε∞ in a finite field, with that spectrum's dispersion.", "check_against_measurements": {"summary": "Against measurements on dense films and bulk glasses of oxides and oxynitrides, this method's mean error, and its root-mean-square error in a change, were: density 1% low and 5% (45 cases); Young's modulus 18% low and 21% (29 cases); index 1% high and 3% (34 cases); dielectric constant κ 3% low and 37% (76 cases); Tauc gap 13% low and 23% (31 cases, and 1 with no value). Over amorphous materials of all sorts, they were 1% high and 2% for 50 bond lengths, and 1% high and 13% for 53 coordination numbers. No formation energy or thermal conductivity was compared.", "properties": {"density": {"bar": "met", "least_change_taken_as_resolved": "12%"}, "Young's modulus": {"bar": "missed, with an error in a change of 21% (23% among films), against a bar of 11% and 64% for predicting no change", "least_change_taken_as_resolved": "26%"}, "refractive index": {"bar": "missed, with an error in a change of 4.1% among films, against a bar of 3.5% and 19% for predicting no change", "least_change_taken_as_resolved": "7%"}, "dielectric constant κ": {"bar": "missed, with an error in a change of 37% (45% among films), against a bar of 15% and 90% for predicting no change", "least_change_taken_as_resolved": "57%"}, "Tauc gap": {"bar": "missed, with an error in a change of 23%, against a bar of 9% and 39% for predicting no change", "least_change_taken_as_resolved": "26%"}, "mean bond length": {"bar": "missed, with an error in a change of 2.7% among films, against a bar of 2% and 22% for predicting no change", "least_change_taken_as_resolved": "4%"}, "mean coordination number": {"bar": "missed, with an error in a change of 13% (15% among films), against a bar of 10% and 69% for predicting no change", "least_change_taken_as_resolved": "17%"}}}, "atoms_in_the_cell": {"Hf": 16, "O": 72, "Ta": 16}, "density_g_per_cm3": 8.271, "youngs_modulus_gpa": 105.526, "mean_coordination": 6.062, "mean_bond_length_angstrom": 2.036, "formation_energy_ev_per_atom": -3.346, "bulk_modulus_gpa": 98.042, "shear_modulus_gpa": 39.954, "failures": [], "structure_from_the_learned_potential": {"cubic_cell_side_angstrom": 11.197, "positions_angstrom": {"Hf": [[3.308, 10.333, 6.564], [7.879, 2.7, 4.882], [2.573, 0.551, 9.201], [2.232, 2.623, 0.467], [5.018, 3.281, 9.908], [10.796, 11.006, 10.885], [5.362, 4.728, 6.212], [7.577, 8.475, 2.191], [8.2, 10.112, 5.618], [10.93, 3.816, 6.399], [8.973, 9.237, 8.817], [8.632, 6.111, 5.531], [8.603, 1.549, 8.662], [10.202, 7.235, 11.149], [6.555, 7.312, 10.372], [3.693, 8.108, 8.953]], "O": [[6.791, 9.085, 0.416], [2.214, 6.913, 8.603], [8.097, 4.504, 2.036], [6.554, 6.643, 1.261], [4.968, 6.722, 5.894], [3.123, 7.128, 1.58], [4.449, 5.022, 10.874], [4.358, 0.605, 8.042], [4.591, 8.205, 10.754], [1.441, 0.895, 10.916], [4.375, 2.008, 3.089], [10.783, 8.384, 7.816], [6.396, 8.838, 5.361], [3.272, 9.741, 1.611], [2.571, 4.341, 1.657], [4.108, 10.878, 10.515], [8.282, 8.414, 6.899], [9.48, 0.555, 1.096], [10.27, 9.956, 5.514], [10.142, 2.936, 8.125], [9.916, 7.464, 4.737], [8.885, 11.089, 9.808], [0.899, 3.674, 10.582], [1.353, 9.873, 6.05], [5.797, 2.569, 5.556], [10.859, 0.239, 3.455], [6.853, 4.662, 4.653], [9.828, 5.092, 0.035], [9.258, 7.697, 1.585], [8.526, 7.502, 9.946], [10.411, 9.119, 10.304], [7.493, 6.998, 3.776], [9.31, 11.053, 7.392], [1.214, 7.103, 5.964], [7.147, 6.086, 6.88], [5.412, 4.174, 2.156], [3.683, 3.929, 5.407], [0.669, 3.756, 4.65], [0.812, 4.59, 7.954], [10.798, 6.161, 9.394], [7.801, 2.272, 6.91], [4.245, 2.344, 0.547], [1.046, 8.401, 3.377], [0.269, 0.157, 8.826], [2.002, 0.743, 7.185], [9.162, 2.915, 10.255], [6.854, 8.856, 8.848], [6.777, 10.982, 6.868], [2.631, 9.766, 8.554], [9.179, 4.159, 5.373], [6.681, 2.824, 0.203], [4.457, 0.541, 5.603], [5.557, 8.871, 2.737], [3.181, 2.506, 9.601], [7.265, 1.977, 2.934], [4.811, 6.267, 3.304], [6.564, 1.773, 9.028], [5.387, 6.865, 8.663], [10.984, 1.645, 5.952], [4.616, 8.912, 7.317], [0.915, 7.4, 0.453], [5.203, 3.765, 7.932], [8.313, 9.993, 3.345], [1.05, 2.26, 2.061], [5.848, 0.191, 1.407], [3.557, 9.066, 4.834], [10.197, 5.788, 6.795], [2.104, 1.414, 4.515], [7.133, 5.205, 10.238], [0.607, 9.98, 1.095], [9.662, 2.428, 3.496], [8.326, 0.748, 4.861]], "Ta": [[3.947, 5.479, 1.469], [8.132, 4.159, 0.148], [5.885, 1.345, 7.201], [9.133, 0.586, 2.92], [0.259, 8.443, 5.056], [1.723, 8.596, 1.638], [3.791, 2.137, 4.796], [5.769, 2.008, 1.747], [0.427, 2.093, 3.769], [4.871, 9.889, 0.635], [0.519, 6.765, 7.758], [10.755, 4.217, 9.545], [0.12, 0.032, 6.876], [6.664, 5.488, 2.833], [6.348, 7.892, 7.207], [4.954, 8.027, 4.32]]}}, "structure_relaxed_by_dft": {"cubic_cell_side_angstrom": 11.149, "positions_angstrom": {"Hf": [[3.245, 10.291, 6.48], [7.87, 2.696, 4.87], [2.472, 0.613, 9.048], [2.219, 2.591, 0.447], [4.995, 3.271, 9.864], [10.752, 10.991, 10.851], [5.314, 4.699, 6.178], [7.66, 8.348, 2.199], [8.125, 10.058, 5.577], [10.905, 3.875, 6.362], [8.951, 9.202, 8.757], [8.597, 6.141, 5.637], [8.573, 1.557, 8.624], [10.258, 7.271, 11.086], [6.585, 7.204, 10.319], [3.748, 8.405, 9.129]], "O": [[6.868, 8.974, 0.431], [2.285, 7.144, 8.68], [8.105, 4.347, 2.057], [6.77, 6.512, 1.235], [4.879, 6.706, 5.847], [2.987, 7.041, 1.839], [4.389, 4.96, 10.863], [4.313, 0.643, 8.053], [4.668, 7.884, 10.957], [1.473, 0.843, 10.856], [4.369, 1.929, 3.045], [10.794, 8.371, 7.677], [6.318, 8.807, 5.325], [3.284, 9.699, 1.668], [2.602, 4.226, 1.725], [4.066, 10.258, 10.302], [8.212, 8.324, 6.85], [9.415, 0.562, 1.088], [10.174, 9.921, 5.496], [10.099, 2.994, 8.075], [9.837, 7.425, 4.732], [8.841, 11.04, 9.761], [0.875, 3.64, 10.536], [1.313, 9.908, 5.926], [5.754, 2.561, 5.519], [10.772, 0.26, 3.464], [6.813, 4.614, 4.661], [9.758, 5.143, 0.001], [9.394, 7.703, 1.632], [8.569, 7.469, 9.897], [10.433, 9.121, 10.186], [7.445, 6.942, 3.789], [9.24, 11.014, 7.352], [1.272, 7.02, 5.939], [7.013, 6.041, 6.898], [5.396, 4.119, 2.121], [3.642, 3.938, 5.328], [0.666, 3.781, 4.597], [0.88, 4.642, 7.908], [10.887, 6.192, 9.392], [7.759, 2.283, 6.882], [4.227, 2.223, 0.475], [0.957, 8.396, 3.413], [0.221, 0.298, 8.748], [1.964, 0.831, 7.06], [9.132, 2.926, 10.22], [6.836, 8.809, 8.837], [6.732, 10.93, 6.868], [2.475, 9.812, 8.37], [9.144, 4.19, 5.37], [6.643, 2.829, 0.187], [4.423, 0.565, 5.603], [5.559, 8.768, 2.648], [3.121, 2.535, 9.549], [7.218, 1.873, 2.915], [4.868, 6.191, 3.248], [6.548, 1.767, 9.0], [5.281, 6.926, 8.676], [10.872, 1.701, 5.891], [4.581, 8.964, 7.335], [1.041, 7.496, 0.348], [5.153, 3.697, 7.875], [8.237, 9.933, 3.354], [0.927, 2.256, 1.973], [5.819, 0.144, 1.244], [3.535, 9.028, 4.776], [10.142, 5.805, 6.864], [2.068, 1.411, 4.416], [7.066, 5.135, 10.092], [0.554, 9.977, 1.145], [9.57, 2.438, 3.489], [8.279, 0.738, 4.865]], "Ta": [[3.905, 5.448, 1.505], [8.097, 4.165, 0.136], [5.838, 1.353, 7.17], [9.034, 0.576, 2.909], [0.231, 8.386, 5.112], [1.708, 8.614, 1.699], [3.749, 2.137, 4.748], [5.738, 1.951, 1.695], [0.381, 2.116, 3.716], [4.939, 9.646, 0.722], [0.682, 6.784, 7.773], [10.717, 4.254, 9.496], [0.065, 0.08, 6.789], [6.697, 5.381, 2.841], [6.247, 7.866, 7.205], [4.922, 7.961, 4.278]]}}, "run_times": ["melt and quench on the learned potential PET-MAD-S 1.6, 6 runs (104 atoms): 3,476 to 8,407 s each on 4 vCPUs (AMD EPYC, Intel Xeon).", "r²SCAN+rVV10 relaxation in VASP, 6 runs (104 atoms): 441 to 1,203 s each on 16 vCPUs (AMD EPYC, Intel Xeon).", "r²SCAN response to a field in VASP, 4 runs (104 atoms): 1,028 to 2,195 s each on 16 vCPUs (AMD EPYC, Intel Xeon).", "r²SCAN+rVV10 force constants in VASP, 4 runs (104 atoms): 610 to 829 s each on 16 vCPUs (AMD EPYC, Intel Xeon).", "r²SCAN+rVV10 elastic constants in VASP, 6 runs (104 atoms): 744 to 1,402 s each on 16 vCPUs (AMD EPYC, Intel Xeon).", "HSE06 levels in VASP, 4 runs (104 atoms): 183 to 385 s each on 16 vCPUs (AMD EPYC, Intel Xeon).", "r²SCAN optical spectrum in VASP, 4 runs (104 atoms): 587 to 793 s each on 16 vCPUs (AMD EPYC, Intel Xeon)."]}